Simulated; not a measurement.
{"material": "Co(0001) on ZnTiO₃(10−14) (ilmenite structure)", "family": "metal films on oxides and halides", "design": {"metal": "Co(0001)", "substrate": "ZnTiO3(10-14)"}, "interface": "Co(0001) on ZnTiO₃(10−14) (ilmenite structure)", "metal_structure": "hcp", "model": "A clean film on a clean face, at 0 K. It is strained to a common cell with at least six of its atoms to a layer, and never to a smaller one or a multiple of that, even where the two lattices match, so it usually meets the face at many different sites. The work of adhesion is the work to part them, or twice the metal's surface energy if that is less. The contact angle follows from it by the Young–Dupré equation.", "method": "r²SCAN+rVV10 with PAW at 450 eV, in the DFT code. The learned potential PET-MAD searched for the face's reconstruction and the film's placing, and DFT relaxed the lowest that it found, with the ceramic's lower half held and the film's outer layers rigid. There is no dipole correction. Each material's crystal and surface energy, and an insulator's band edges, were calculated once beforehand, and aren't among this design's timed runs.", "check_against_measurements": {"summary": "The work of adhesion was compared with published wetting, mostly read at second hand (Harding 1970, Ogino 1973, Li 1992, Gladkikh 2015, and others). Nearly all is of liquid drops, whose works were divided by 0.78, the median ratio of the liquids' measured tensions to the calculated surface energies. On 46 pairs, changes were 0.73 J/m² off, against 0.84 for predicting none, but changes of substrate alone were no better than predicting none, and Fe, Co and Ni on silica came out about 1 J/m² too low. So the least change is supported only for a change of metal. A single contact angle, fitted to all pairs, does better, at 0.60. Pairs that reacted in the laboratory were left out, though some are allowed here, such as Ti on MgO. The angle was not scored, and the height and the barrier are unchecked. Three pairs that were found later, on Y₂O₃ and BaTiO₃, were missed by 0.4 to 0.6 J/m², and leave those figures nearly as they are. Only 16 of the listed crystals were compared, so the rest are unchecked, as are films of Sb, Bi and compounds.", "properties": {"work of adhesion": {"bar": "missed, with an error in a change of 0.73 J/m² where at most 0.45 was allowed, and 73% of signs right where 80% were needed", "least_change_taken_as_resolved": "0.8 J/m²"}}, "failed": {"a work of adhesion's change between two substrates": "an error in a change of 0.68 J/m², against a bar of 0.45 and 0.60 for predicting no change"}}, "warnings": ["The pair was screened for reactions by a potential with no spin, which can miss this metal's.", "There is no Hubbard U, and no spin unless the metal is a magnet, so electrons that pass to the oxide's cations are poorly described."], "work_of_adhesion_J_per_m2": 1.46, "work_to_part_J_per_m2": 1.46, "work_to_part_before_sides_relax_J_per_m2": 2.67, "work_to_part_by_PET_MAD_J_per_m2": 1.54, "given_back_as_sides_relax_J_per_m2": {"film": 0.15, "ceramic": 1.06}, "contact_angle_degrees": 115, "metal_surface_energy_J_per_m2": 2.55, "ceramic_surface_energy_mean_of_both_faces_J_per_m2": 1.14, "first_layer_above_highest_ceramic_atom_angstrom": 1.37, "first_layer_to_nearest_ceramic_atom": {"Co–O": {"least_angstrom": 1.92, "mean_angstrom": 2.4, "film_atoms": 14, "film_atoms_near_the_least": 9, "near_means_within_angstrom": 0.35}, "Co–Ti": {"least_angstrom": 2.67, "mean_angstrom": 3.42, "film_atoms": 14, "film_atoms_near_the_least": 2, "near_means_within_angstrom": 0.35}, "Co–Zn": {"least_angstrom": 2.49, "mean_angstrom": 3.07, "film_atoms": 14, "film_atoms_near_the_least": 8, "near_means_within_angstrom": 0.35}}, "in_the_top_angstrom_of_a_cell_of_the_bare_face": "3 O and 1 Ti", "area_angstrom2": 75.3, "film_principal_strains": [0.0571, -0.0329], "angle_as_laid_between_film_shortest_in_plane_bond_and_face_shortest_repeat_degrees": 0.0, "k_mesh": [5, 2, 1], "electron_barrier_with_HSE06_edges_eV": 1.57, "ceramic_HSE06_gap_on_its_mesh_eV": 4.86, "barrier_range_over_the_middle_atoms_eV": 0.32, "barrier_definition": "The bulk's HSE06 conduction edge, lined up on the electrostatic potential at the slab's middle atoms, less the slab's r²SCAN+rVV10 Fermi level. The range is the span of those atoms' line-ups. That span is between single sites of a thin, relaxed slab, and isn't the mean's error. In 173 test designs the innermost atoms alone moved the mean by at most about 0.25 eV.", "bulk_HSE06_and_r2SCAN_edges_seconds_on_16_CPUs": 42, "crystals": ["ZnTiO₃ is indexed in R-3, with a = 5.060 Å, c = 13.821 Å, as DFT relaxed it. It started from the Materials Project's entry mp-14142, which PET-MAD relaxed first."], "structure_relaxed_by_PET_MAD": {"cell_angstrom": [[-2.845, 4.184, 0.0], [-12.305, -8.368, 0.0], [0.0, 0.0, 28.765]], "elements": ["O", "O", "O", "O", "O", "O", "Ti", "Ti", "Zn", "Zn", "Zn", "Zn", "Ti", "Ti", "O", "O", "O", "O", "O", "O", "O", "O", "O", "O", "O", "O", "Ti", "Ti", "Zn", "Zn", "Zn", "Zn", "Ti", "Ti", "O", "O", "O", "O", "O", "O", "O", "O", "O", "O", "O", "O", "Ti", "Ti", "Zn", "Zn", "Zn", "Zn", "Ti", "Ti", "O", "O", "O", "O", "O", "O", "O", "O", "O", "O", "O", "O", "Ti", "Ti", "Zn", "Zn", "Zn", "Zn", "Ti", "Ti", "O", "O", "O", "O", "O", "O", "Co", "Co", "Co", "Co", "Co", "Co", "Co", "Co", "Co", "Co", "Co", "Co", "Co", "Co", "Co", "Co", "Co", "Co", "Co", "Co", "Co", "Co", "Co", "Co", "Co", "Co", "Co", "Co", "Co", "Co", "Co", "Co", "Co", "Co", "Co", "Co", "Co", "Co", "Co", "Co", "Co", "Co", "Co", "Co", "Co", "Co", "Co", "Co", "Co", "Co", "Co", "Co", "Co", "Co", "Co", "Co"], "positions_angstrom": [[-6.802, -0.407, 5.5], [-12.955, -4.591, 5.5], [-3.359, 2.969, 6.198], [-9.512, -1.215, 6.198], [-4.356, -2.062, 6.19], [-10.509, -6.246, 6.19], [-8.301, 0.17, 6.454], [-14.453, -4.013, 6.454], [-5.315, 2.352, 6.655], [-11.468, -1.832, 6.655], [-2.583, 1.361, 7.048], [-8.736, -2.823, 7.048], [-5.7, -1.007, 6.8], [-11.852, -5.19, 6.8], [-6.77, -2.7, 7.012], [-12.923, -6.884, 7.012], [-4.623, 0.599, 7.207], [-10.775, -3.585, 7.207], [-7.396, -0.216, 7.992], [-13.548, -4.4, 7.992], [-2.479, -0.523, 8.17], [-8.632, -4.707, 8.17], [-5.168, -1.37, 8.869], [-11.32, -5.554, 8.869], [-3.055, 1.973, 8.982], [-9.208, -2.211, 8.982], [-4.18, 0.177, 9.166], [-10.333, -4.007, 9.166], [-7.226, -1.888, 9.307], [-13.379, -6.072, 9.307], [-7.356, 1.056, 9.562], [-13.509, -3.128, 9.562], [-4.332, 3.15, 9.673], [-10.484, -1.034, 9.673], [-5.409, 1.385, 9.889], [-11.561, -2.799, 9.889], [-0.46, 0.512, 9.955], [-6.612, -3.672, 9.955], [-3.132, -0.254, 10.688], [-9.285, -4.438, 10.688], [-7.248, -0.666, 10.896], [-13.401, -4.863, 10.974], [-3.77, 2.724, 11.657], [-9.914, -1.458, 11.606], [-4.977, -2.318, 11.669], [-11.136, -6.525, 11.719], [-6.04, -4.098, 11.89], [-12.192, -8.292, 11.96], [-3.029, -1.995, 11.978], [-9.164, -6.239, 11.954], [-3.081, 0.961, 12.295], [-9.216, -3.208, 12.262], [-6.287, -1.214, 12.387], [-12.426, -5.413, 12.47], [-1.151, 1.249, 12.636], [-7.29, -2.923, 12.596], [-5.269, 0.408, 12.72], [-11.366, -3.815, 12.746], [-7.89, -0.389, 13.402], [-14.058, -4.578, 13.541], [-3.096, -0.798, 13.646], [-9.081, -5.046, 13.59], [-5.752, -1.582, 14.344], [-11.768, -5.772, 14.399], [-3.671, 1.766, 14.462], [-9.588, -2.469, 14.304], [-4.729, -0.002, 14.536], [-10.71, -4.247, 14.55], [-1.828, 2.32, 15.199], [-7.756, -2.058, 15.042], [-5.077, -3.354, 14.967], [-11.24, -7.521, 15.15], [-2.054, -1.232, 15.172], [-7.977, -5.476, 15.034], [-6.027, 1.074, 15.43], [-11.848, -3.022, 15.446], [-1.232, 0.416, 15.433], [-6.96, -3.92, 15.405], [-3.857, -0.627, 16.193], [-9.511, -4.587, 16.044], [-13.212, -1.239, 17.456], [-22.599, -9.81, 17.664], [-16.577, -3.454, 17.339], [-14.152, -3.42, 17.54], [-11.771, -3.275, 17.35], [-24.113, -7.667, 17.475], [-20.394, -5.573, 17.403], [-17.766, -5.542, 17.55], [-15.236, -5.525, 17.48], [-15.627, -1.278, 17.43], [-21.65, -7.69, 17.262], [-18.924, -7.645, 17.296], [-19.223, -3.415, 17.489], [-22.957, -5.57, 17.431], [-14.32, -1.978, 19.348], [-11.818, -1.946, 19.342], [-17.969, -4.078, 19.382], [-15.438, -4.1, 19.37], [-12.838, -4.091, 19.355], [-13.224, 0.19, 19.342], [-21.636, -6.231, 19.262], [-19.163, -6.2, 19.356], [-16.533, -6.204, 19.345], [-16.811, -2.019, 19.326], [-22.806, -8.282, 19.376], [-20.264, -8.275, 19.257], [-20.594, -4.096, 19.33], [-24.132, -6.242, 19.366], [-13.008, -1.328, 21.262], [-22.742, -9.696, 21.262], [-16.726, -3.42, 21.262], [-14.156, -3.42, 21.262], [-11.585, -3.42, 21.262], [-24.164, -7.604, 21.262], [-20.445, -5.512, 21.262], [-17.875, -5.512, 21.262], [-15.304, -5.512, 21.262], [-15.578, -1.328, 21.262], [-21.593, -7.604, 21.262], [-19.023, -7.604, 21.262], [-19.297, -3.42, 21.262], [-23.016, -5.512, 21.262], [-14.247, -2.026, 23.265], [-11.676, -2.026, 23.265], [-17.966, -4.118, 23.265], [-15.395, -4.118, 23.265], [-12.825, -4.118, 23.265], [-13.099, 0.066, 23.265], [-21.685, -6.21, 23.265], [-19.114, -6.21, 23.265], [-16.544, -6.21, 23.265], [-16.818, -2.026, 23.265], [-22.833, -8.302, 23.265], [-20.262, -8.302, 23.265], [-20.537, -4.118, 23.265], [-24.256, -6.21, 23.265]]}, "structure_relaxed_by_DFT": {"cell_angstrom": [[-2.845, 4.184, 0.0], [-12.305, -8.368, 0.0], [0.0, 0.0, 28.765]], "elements": ["O", "O", "O", "O", "O", "O", "Ti", "Ti", "Zn", "Zn", "Zn", "Zn", "Ti", "Ti", "O", "O", "O", "O", "O", "O", "O", "O", "O", "O", "O", "O", "Ti", "Ti", "Zn", "Zn", "Zn", "Zn", "Ti", "Ti", "O", "O", "O", "O", "O", "O", "O", "O", "O", "O", "O", "O", "Ti", "Ti", "Zn", "Zn", "Zn", "Zn", "Ti", "Ti", "O", "O", "O", "O", "O", "O", "O", "O", "O", "O", "O", "O", "Ti", "Ti", "Zn", "Zn", "Zn", "Zn", "Ti", "Ti", "O", "O", "O", "O", "O", "O", "Co", "Co", "Co", "Co", "Co", "Co", "Co", "Co", "Co", "Co", "Co", "Co", "Co", "Co", "Co", "Co", "Co", "Co", "Co", "Co", "Co", "Co", "Co", "Co", "Co", "Co", "Co", "Co", "Co", "Co", "Co", "Co", "Co", "Co", "Co", "Co", "Co", "Co", "Co", "Co", "Co", "Co", "Co", "Co", "Co", "Co", "Co", "Co", "Co", "Co", "Co", "Co", "Co", "Co", "Co", "Co"], "positions_angstrom": [[-6.802, -0.407, 5.5], [-12.955, -4.591, 5.5], [-3.359, 2.969, 6.198], [-9.512, -1.215, 6.198], [-4.356, -2.062, 6.19], [-10.509, -6.246, 6.19], [-8.301, 0.17, 6.454], [-14.453, -4.013, 6.454], [-5.315, 2.352, 6.655], [-11.468, -1.832, 6.655], [-2.583, 1.361, 7.048], [-8.736, -2.823, 7.048], [-5.7, -1.007, 6.8], [-11.852, -5.19, 6.8], [-6.77, -2.7, 7.012], [-12.923, -6.884, 7.012], [-4.623, 0.599, 7.207], [-10.775, -3.585, 7.207], [-7.396, -0.216, 7.992], [-13.548, -4.4, 7.992], [-2.479, -0.523, 8.17], [-8.632, -4.707, 8.17], [-5.168, -1.37, 8.869], [-11.32, -5.554, 8.869], [-3.055, 1.973, 8.982], [-9.208, -2.211, 8.982], [-4.18, 0.177, 9.166], [-10.333, -4.007, 9.166], [-7.226, -1.888, 9.307], [-13.379, -6.072, 9.307], [-7.356, 1.056, 9.562], [-13.509, -3.128, 9.562], [-4.332, 3.15, 9.673], [-10.484, -1.034, 9.673], [-5.409, 1.385, 9.889], [-11.561, -2.799, 9.889], [-0.46, 0.512, 9.955], [-6.612, -3.672, 9.955], [-3.132, -0.254, 10.688], [-9.285, -4.438, 10.688], [-7.237, -0.676, 10.896], [-13.398, -4.864, 10.948], [-3.773, 2.717, 11.626], [-9.91, -1.468, 11.584], [-4.981, -2.337, 11.648], [-11.148, -6.539, 11.687], [-6.027, -4.107, 11.9], [-12.194, -8.297, 11.953], [-3.038, -2.044, 11.958], [-9.181, -6.276, 11.919], [-3.089, 0.961, 12.306], [-9.209, -3.207, 12.276], [-6.292, -1.234, 12.41], [-12.433, -5.418, 12.457], [-1.151, 1.241, 12.628], [-7.278, -2.942, 12.604], [-5.257, 0.374, 12.712], [-11.389, -3.833, 12.726], [-7.879, -0.393, 13.393], [-14.06, -4.593, 13.499], [-3.072, -0.815, 13.577], [-9.116, -5.046, 13.501], [-5.724, -1.616, 14.367], [-11.799, -5.795, 14.412], [-3.619, 1.741, 14.402], [-9.594, -2.49, 14.263], [-4.717, -0.05, 14.548], [-10.747, -4.257, 14.556], [-1.772, 2.24, 15.148], [-7.799, -2.165, 15.175], [-5.087, -3.434, 15.016], [-11.329, -7.601, 15.169], [-2.046, -1.272, 15.053], [-8.054, -5.507, 14.907], [-5.973, 1.104, 15.364], [-11.847, -3.007, 15.412], [-1.178, 0.32, 15.393], [-6.989, -4.048, 15.441], [-3.74, -0.589, 16.144], [-9.524, -4.578, 15.976], [-13.017, -1.206, 17.588], [-22.563, -9.57, 17.708], [-16.528, -3.365, 17.399], [-14.077, -3.306, 17.65], [-11.618, -3.208, 17.436], [-24.128, -7.462, 17.477], [-20.272, -5.543, 17.49], [-17.751, -5.467, 17.66], [-15.159, -5.416, 17.499], [-15.563, -1.197, 17.488], [-21.525, -7.507, 17.374], [-18.838, -7.628, 17.326], [-19.118, -3.331, 17.567], [-22.877, -5.425, 17.517], [-14.258, -1.818, 19.517], [-11.678, -1.812, 19.486], [-17.897, -3.94, 19.481], [-15.404, -3.936, 19.471], [-12.776, -3.924, 19.485], [-13.107, 0.309, 19.43], [-21.658, -5.988, 19.485], [-19.082, -6.064, 19.496], [-16.472, -6.053, 19.53], [-16.789, -1.863, 19.433], [-22.834, -8.039, 19.47], [-20.278, -8.059, 19.387], [-20.521, -3.93, 19.406], [-24.214, -5.987, 19.55], [-12.899, -1.272, 21.498], [-22.633, -9.639, 21.498], [-16.618, -3.363, 21.498], [-14.047, -3.363, 21.498], [-11.477, -3.363, 21.498], [-24.056, -7.547, 21.498], [-20.337, -5.455, 21.498], [-17.766, -5.455, 21.498], [-15.196, -5.455, 21.498], [-15.47, -1.272, 21.498], [-21.485, -7.547, 21.498], [-18.914, -7.547, 21.498], [-19.189, -3.363, 21.498], [-22.908, -5.455, 21.498], [-14.139, -1.969, 23.502], [-11.568, -1.969, 23.502], [-17.858, -4.061, 23.502], [-15.287, -4.061, 23.502], [-12.716, -4.061, 23.502], [-12.991, 0.123, 23.502], [-21.577, -6.153, 23.502], [-19.006, -6.153, 23.502], [-16.435, -6.153, 23.502], [-16.71, -1.969, 23.502], [-22.725, -8.245, 23.502], [-20.154, -8.245, 23.502], [-20.428, -4.061, 23.502], [-24.147, -6.153, 23.502]]}, "run_times": ["search of a film's placings with PET-MAD (136 atoms): 116 s on 16 vCPUs (Intel Xeon).", "r²SCAN+rVV10 relaxation of a slab (136 atoms): 642 s on 60 vCPUs (Intel Xeon).", "r²SCAN+rVV10 relaxation of a slab, 4 runs (56 to 80 atoms): 78 to 2,048 s each on 16 vCPUs (AMD EPYC, Intel Xeon).", "r²SCAN+rVV10 levels of a slab (136 atoms): 124 s on 60 vCPUs (AMD EPYC)."]}